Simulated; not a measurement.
{"formula": "Cd4SeS3", "space_group": "Pmn2_1", "property": "point defect", "of": {"defect": "Ho on Cd's site", "site": ["Cd", "2a", 0, 0.163, 0]}, "method": {"name": "HSE06 supercell at one k-point, with the atoms held where r²SCAN+rVV10 left them after a search in PBEsol, and corrected for its size, with the 4f electrons of Ho held in the core, as many as Ho³⁺ has", "program": "VASP 6.6.1, with our DFT code for the band gap and the permittivities, and pydefect 0.10.1 for the correction", "known_error": "This sort of defect wasn't checked systematically, but donors' levels deeper than 0.1 eV were 0.3 eV from measured ones on average, and anion vacancies' 0.5 eV; any level at which the 4f shell of Ho gains or loses an electron is missing, and so is any charge that needs one."}, "notes": ["Charges from +1 to −1 were calculated, in a supercell of 48 atoms whose images lie 9.9 Å apart. There, at one mean-value k-point, away from Γ, VASP relaxed 13 defect structures with PBEsol, and then, with r²SCAN+rVV10, the best at each charge that the defect held. A relaxation stops, often at its first step in the second functional, once it is predicted to gain under 4 meV more in the first or 8 meV in the second, and that gain is counted. One that runs out of steps may have up to 50 meV left. The size correction (after Kumagai and Oba) uses a static permittivity of 8.8 to 9.4 by axis. Of three sites it is on the one that is lowest at a charge of +1, by 0.04 and 0.04 eV in PBEsol. Its other charges were started only there, and on another site its levels may differ.", "Only the nearest neighbours are listed, so longer bonds may be left out.", "A shallow level's depth isn't the hybrid's own, since the model takes its mass and permittivity from the study in r²SCAN.", "The remaining notes are on the crystal's structure and ground state.", "The gap in r²SCAN+rVV10 is typically 20 to 30% too narrow, by our tests."], "caution": "Some of these results are doubtful; see the notes after them.", "values": {"host_band_gap_eV": 2.04, "stable_charges": [1, 0], "transition_levels": [{"charges": "+1/0", "above_valence_band_eV": 2.02, "below_conduction_band_eV": 0.03, "kind": "shallow donor"}]}, "structure": {"cell": {"a": 8.371, "b": 7.25, "c": 6.812}, "sites": [["Cd", "2a", 0, 0.163, 0], ["Cd", "2a", 0, 0.8217, 0.4838], ["Cd", "4b", 0.2439, 0.6624, 0.9828], ["Se", "2a", 0, 0.1649, 0.6116], ["S", "2a", 0, 0.8295, 0.1113], ["S", "4b", 0.2491, 0.3342, 0.1104]], "relaxed_in": "r²SCAN+rVV10", "starting_structure": "a calculated one from the Alexandria database"}, "ground_state": {"method": "r²SCAN+rVV10", "program": "our DFT code", "energy_above_hull_meV_per_atom": 2, "magnetic_order": "none"}, "notes_on_the_results": {"notes": ["VASP then ran HSE06 on two of the defect's structures and on the perfect cell, with the atoms held. Those are the states that were stable in r²SCAN or might become so, and the hybrid hasn't tested any other charge. The valence-band top is the perfect cell's highest level, moved by r²SCAN's step from its k-point to the true top, and the gap of 2.0 eV is HSE06's by our DFT code.", "As the Fermi level rises through the gap, the defect's charge goes from +1 to 0. (+1/0) is shallow: no deeper state of its electron was found, and a hydrogen-like model with a calculated band mass of 0.15 free-electron masses binds it by roughly 0.025 eV. No negative state was found to be stable in the gap.", "Counting from the valence-band top, the study from r²SCAN+rVV10's energies, in the same gap, has (+1/0) shallow, about 0.025 eV from the conduction-band bottom by a hydrogen-like model.", "At a charge of +1, it has 3 S at 2.59 Å and 1 Se at 2.72 Å, where Cd had 3 S at 2.54 Å and 1 Se at 2.65 Å.", "In HSE06 some of the charge is in a band at a charge of 0, so that state is left out.", "The 4f electrons of Ho are held in the core, so any band edge, level or trapping that they would bring is left out. At a charge of −1 the extra electrons spread widely from each of the search's usual starting structures that settled in PBEsol, whose conduction band lies too low. So four distorted starting structures were relaxed again at a k-point where that band lies 0.62 eV higher. The lowest structure that kept those electrons localised was relaxed in r²SCAN+rVV10 at the usual k-point, and kept them there too.", "These further numbers aren't settled. A state at a charge of 0 isn't counted, since some of the charge is in a band. If it is counted, then by HSE06's own states, at +1 and 0, (+1/0) lies 0.95 eV inside the conduction band. The energy of so spread an electron depends on the cell. At its one k-point, the perfect crystal's lowest empty level lies 1.24 eV above the conduction-band bottom, and the electron gains up to 0.11 eV by exchange with itself."]}, "run_times": {"this_property": ["Our DFT code, r²SCAN single point, 2 runs (16 atoms): 15 s (24 k-points) and 40 s (96 k-points) on 4 vCPUs (AMD EPYC).", "Our DFT code, r²SCAN single point with band energies (16 atoms, 24 k-points, bands at 72 k-points): 18 s on 16 vCPUs (AMD EPYC).", "Our DFT code, r²SCAN single point with band energies (16 atoms, 24 k-points, bands at 5 k-points): 21 s on 4 vCPUs (AMD EPYC).", "Our DFT code, HSE06 single point (16 atoms, 36 k-points): 2.8 min on 16 vCPUs (AMD EPYC).", "Our DFT code, r²SCAN single point with band energies (16 atoms, 54 k-points, bands at 4 k-points): 33 s on 4 vCPUs (Intel Xeon Platinum 8259CL).", "Our DFT code, r²SCAN DFPT Γ-point phonons, permittivity and Born charges with their ground state (16 atoms, 36 k-points, 100-point k-mesh for the density and further k-points of its own for the field's response): 7.2 min on 4 vCPUs (Intel Xeon 6975P-C).", "pydefect, finite-size charge corrections, 14 runs: 2 to 3 s each on 4 vCPUs, summing to 34 s.", "Its runs, timed or not, include those on the perfect crystal, and the semilocal search for the defect's structures."]}}